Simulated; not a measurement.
{"formula": "Ti2Pd2In", "space_group": "P4/mbm", "property": "Bader charges", "method": {"name": "r²SCAN, with Bader's analysis of the density", "program": "our DFT code", "known_error": "In our tests on over 100 crystals, our DFT code's and VASP's mean charges of an element differed by 0.01 e in the median, and by about 0.3 e at most, in perchlorates, where our DFT code's match a calculation with all the electrons."}, "notes": ["A Bader charge is not an oxidation state: in a salt it's usually smaller, and in an alloy it also counts how the atoms share the space.", "Our own script averages the atoms' charges, and gives any maximum of the density on a bond between two like atoms of a non-metal or metalloid to those atoms.", "Electrons between the atoms, as in an electride, count as an atom's unless the density has a maximum there."], "caution": "The crystal's structure or ground state is in some doubt; see the notes after the results.", "values": {"mean_charges_e": {"Ti": 1.45, "Pd": -1.39, "In": -0.13}, "mean_basin_volumes_Å3": {"Ti": 10.6, "Pd": 21.1, "In": 21.4}}, "structure": {"cell": {"a": 7.343, "c": 3.141}, "sites": [["Ti", "4g", 0.1673, 0.6673, 0], ["Pd", "4h", 0.3701, 0.8701, 0.5], ["In", "2b", 0, 0, 0.5]], "relaxed_in": "r²SCAN", "starting_structure": "a calculated one from the Alexandria database"}, "ground_state": {"method": "r²SCAN", "program": "our DFT code", "energy_above_hull_meV_per_atom": 7, "magnetic_order": "ferromagnetic", "kind_of_order_is_decided_in_this_method": false}, "notes_on_the_results": {"notes": ["The remaining notes are on the crystal's structure and ground state.", "The crystal lies 7 meV per atom above another structure of this formula, one built by analogy with a form of Ti₂Ni₂In, in space group P4_2/mnm.", "The magnetic order is undecided, since the lowest states are too close to rank with confidence. DFT often gives a metal weak moments that the real one lacks, so this one's may not be real."]}, "run_times": {"this_property": ["Our DFT code, r²SCAN single point with Bader charges (10 atoms, 512 k-points, spin-polarised): 66 s on 4 vCPUs (AMD EPYC)."]}}